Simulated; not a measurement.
{"material": "amorphous Ge₄₆As₁₈Se₃₆", "family": "selector and phase-change alloys", "design": {"base": "Ge", "second": "Se", "second_percent": 36, "third": "As", "third_percent": 18, "fourth": null, "fourth_percent": 0}, "nominal_atomic_percent": {"As": 18.0, "Ge": 46.0, "Se": 36.0}, "method": "One cell of this glass, which learned potentials quenched from the melt and DFT then relaxed. One cell's values scatter about the glass's. The melts were cooled under a load, which was chosen to bring six trial glasses near their measured densities. So fast a quench leaves more disorder than a real glass has, and the composition may really crystallise or unmix. VASP then calculated the cells in r²SCAN+rVV10 at one k-point, without spin. A cell counts as relaxed if no force is over 0.15 eV/Å. A learned potential proposes how the ions follow a strain or a field, and directions in which it slides are pinned. That can leave one cell's modulus a fifth too high. The moduli are Voigt's averages, an upper bound. Neighbours are counted within 0.4 Å of the sum of their covalent radii but not across four-membered rings, and their means are over the atoms. The mean bond length averages each kind of bond's median. The formation energy is from the elements' crystals and molecules, whose runs had their own cutoff and k-meshes, with no correction. The electrons' responses are plain r²SCAN's. The spectrum is of independent electrons on a finer mesh, with the empty bands raised by HSE06's shift. Tauc's line is fitted where α is 100,000 to 400,000 per cm. The index is at 1550 nm, from that spectrum alone. The index leaves out the defects' absorption, below the Tauc gap or under 0.25 eV in r²SCAN. A nearly gapless cell's index can be a fifth from the others'.", "check_against_measurements": {"summary": "Against measurements on chalcogenide films and glasses, this method's mean error, and its root-mean-square error in a change, were: density 3% low and 4% (32 cases, and 1 with no value); Young's modulus 14% low and 20% (32 cases); index 7% high and 11% (18 cases); dielectric constant κ 4% high and 24% (8 cases, and 2 with no value); Tauc gap 22% low and 29% (27 cases). Over amorphous materials of all sorts, they were 1% high and 2% for 50 bond lengths, and 1% high and 13% for 53 coordination numbers. Between like materials the Tauc gap did no better than predicting no change. There were too few cases to judge dielectric constant κ. No formation energy or thermal conductivity was compared.", "properties": {"density": {"bar": "met", "least_change_taken_as_resolved": "10%"}, "Young's modulus": {"bar": "missed, with an error in a change of 20%, against a bar of 13% and 44% for predicting no change", "least_change_taken_as_resolved": "22%"}, "refractive index": {"bar": "missed, with an error in a change of 11%, against a bar of 3.5% and 22% for predicting no change", "least_change_taken_as_resolved": "13%"}, "mean bond length": {"bar": "missed, with an error in a change of 2.7% among films, against a bar of 2% and 22% for predicting no change", "least_change_taken_as_resolved": "4%"}, "mean coordination number": {"bar": "missed, with an error in a change of 13% (15% among films), against a bar of 10% and 69% for predicting no change", "least_change_taken_as_resolved": "17%"}}, "failed": {"Tauc gap, between like materials": "an error in a change of 29%, against a bar of 9% and 24% for predicting no change"}}, "atoms_in_the_cell": {"As": 18, "Ge": 46, "Se": 36}, "density_g_per_cm3": 4.842, "youngs_modulus_gpa": 38.132, "mean_coordination": 3.08, "mean_bond_length_angstrom": 2.46, "formation_energy_ev_per_atom": -0.049, "bulk_modulus_gpa": 25.737, "shear_modulus_gpa": 15.215, "failures": [], "structure_from_the_learned_potential": {"cubic_cell_side_angstrom": 13.764, "positions_angstrom": {"As": [[5.567, 5.31, 2.418], [7.168, 10.331, 9.287], [10.127, 5.128, 7.28], [8.961, 11.497, 4.692], [6.93, 7.681, 5.294], [11.308, 12.263, 1.166], [3.192, 5.827, 2.326], [1.058, 4.306, 5.261], [12.702, 11.804, 3.131], [2.048, 11.684, 5.776], [2.556, 11.612, 3.368], [6.643, 5.314, 4.688], [7.464, 7.116, 9.202], [7.938, 6.543, 1.352], [10.208, 8.679, 11.031], [4.862, 13.573, 7.952], [6.668, 3.511, 8.384], [9.5, 10.093, 2.695]], "Ge": [[9.093, 4.216, 4.225], [11.723, 9.489, 3.786], [6.055, 2.54, 10.528], [12.804, 10.673, 13.713], [8.524, 10.422, 11.336], [8.573, 0.403, 0.18], [13.146, 9.016, 1.818], [8.586, 4.831, 9.208], [2.748, 2.762, 1.215], [7.069, 2.535, 0.463], [6.93, 7.623, 12.992], [4.992, 10.052, 10.371], [13.031, 4.401, 0.445], [9.199, 1.488, 8.464], [1.042, 13.133, 9.681], [8.491, 7.942, 3.408], [12.445, 0.671, 0.748], [4.126, 11.402, 7.017], [8.609, 4.042, 1.699], [12.526, 9.099, 11.818], [5.136, 2.896, 2.089], [9.829, 4.665, 11.392], [11.956, 6.173, 8.602], [7.781, 13.44, 3.683], [5.526, 5.733, 8.523], [0.812, 0.167, 13.249], [11.325, 8.525, 8.876], [11.152, 12.672, 4.782], [0.312, 7.01, 11.983], [4.691, 1.516, 4.34], [8.684, 7.196, 7.033], [4.658, 5.337, 6.158], [13.188, 7.519, 5.807], [9.07, 6.86, 12.062], [6.871, 12.762, 9.049], [4.943, 11.049, 3.427], [2.746, 6.033, 4.721], [10.666, 11.984, 9.153], [3.381, 8.163, 1.675], [1.259, 2.836, 3.251], [3.534, 13.487, 10.006], [4.805, 7.858, 11.642], [1.64, 9.353, 2.93], [10.501, 4.019, 13.718], [2.509, 0.374, 5.74], [12.538, 0.379, 7.241]], "Se": [[9.896, 12.272, 11.567], [2.85, 0.465, 0.635], [10.226, 6.441, 3.978], [0.378, 6.21, 7.804], [11.163, 1.258, 5.507], [0.851, 0.661, 4.029], [5.954, 10.862, 5.58], [6.698, 4.019, 12.303], [12.193, 5.205, 10.791], [0.593, 1.26, 11.192], [13.043, 10.012, 9.605], [6.064, 12.79, 2.161], [10.77, 1.608, 13.001], [1.853, 8.263, 5.157], [1.13, 11.586, 12.979], [6.915, 1.23, 5.257], [2.935, 8.42, 13.074], [3.545, 9.643, 8.52], [3.88, 6.101, 10.26], [5.523, 9.012, 2.288], [10.158, 7.139, 0.433], [3.814, 1.962, 10.894], [12.391, 11.836, 6.685], [9.345, 1.015, 2.486], [7.318, 9.979, 13.328], [4.554, 12.021, 11.655], [7.692, 0.728, 10.638], [1.426, 3.852, 13.246], [3.975, 3.067, 6.233], [0.969, 1.144, 7.747], [11.465, 0.677, 9.382], [0.005, 6.806, 0.749], [12.721, 2.81, 2.305], [9.98, 9.244, 7.087], [8.692, 13.037, 7.521], [13.093, 5.608, 4.249]]}}, "structure_relaxed_by_dft": {"cubic_cell_side_angstrom": 13.721, "positions_angstrom": {"As": [[5.604, 5.283, 2.366], [7.108, 10.398, 9.254], [10.168, 5.007, 7.241], [8.913, 11.379, 4.624], [6.948, 7.542, 5.228], [11.188, 11.941, 0.843], [3.24, 5.805, 2.344], [1.165, 4.435, 5.448], [12.605, 11.753, 2.873], [1.984, 11.736, 5.759], [2.487, 11.628, 3.354], [6.689, 5.184, 4.612], [7.499, 6.977, 9.113], [7.991, 6.566, 1.271], [10.26, 8.701, 10.868], [4.788, 13.609, 7.966], [6.64, 3.393, 8.4], [9.492, 10.005, 2.602]], "Ge": [[9.208, 4.151, 4.1], [11.714, 9.45, 3.815], [5.928, 2.492, 10.558], [12.874, 10.469, 13.572], [8.554, 10.449, 11.242], [8.521, 0.373, 0.159], [13.097, 8.908, 1.808], [8.599, 4.706, 9.171], [2.596, 2.768, 1.304], [7.009, 2.541, 0.416], [6.977, 7.651, 12.879], [4.958, 10.084, 10.389], [12.842, 4.405, 0.603], [9.307, 1.528, 7.39], [0.908, 13.007, 9.692], [8.537, 7.87, 3.382], [12.24, 0.476, 1.111], [4.071, 11.449, 7.005], [8.612, 4.066, 1.616], [12.594, 8.938, 11.681], [5.088, 2.87, 2.076], [9.763, 4.669, 11.393], [12.02, 6.067, 8.61], [7.764, 13.373, 3.677], [5.533, 5.648, 8.486], [0.589, 0.019, 13.378], [11.389, 8.464, 8.695], [11.118, 12.537, 4.621], [0.375, 6.815, 11.921], [4.661, 1.405, 4.267], [8.729, 7.103, 6.953], [4.728, 5.196, 6.128], [13.533, 7.795, 6.242], [9.148, 6.925, 11.998], [6.821, 12.856, 9.08], [4.879, 11.038, 3.45], [2.88, 6.052, 4.735], [10.672, 12.166, 9.117], [3.376, 8.147, 1.671], [1.085, 3.029, 3.365], [3.413, 13.443, 10.011], [4.804, 7.849, 11.59], [1.628, 9.323, 2.933], [10.454, 3.799, 13.637], [2.411, 0.51, 5.779], [12.534, 0.395, 7.171]], "Se": [[9.811, 12.386, 11.48], [2.753, 0.496, 0.649], [10.301, 6.383, 3.862], [0.594, 6.234, 8.149], [11.082, 1.23, 5.392], [0.687, 0.803, 4.085], [5.896, 10.811, 5.598], [6.618, 4.072, 12.25], [12.161, 5.038, 10.779], [0.383, 1.098, 11.25], [13.151, 9.864, 9.478], [5.999, 12.772, 2.175], [10.705, 1.502, 12.967], [2.158, 8.316, 5.164], [1.224, 11.439, 12.933], [6.92, 1.189, 5.271], [2.901, 8.339, 13.0], [3.45, 9.731, 8.57], [3.922, 6.028, 10.256], [5.508, 9.029, 2.252], [10.203, 7.316, 0.38], [3.636, 2.023, 10.825], [12.357, 11.812, 6.585], [9.353, 0.949, 2.477], [7.366, 10.012, 13.247], [4.476, 12.017, 11.701], [7.514, 0.72, 10.78], [1.178, 3.722, 13.266], [3.925, 2.971, 6.228], [0.923, 1.189, 7.854], [11.23, 0.973, 9.102], [0.076, 6.698, 0.781], [12.518, 3.398, 2.68], [9.923, 9.2, 6.974], [8.638, 12.834, 7.488], [13.114, 5.909, 4.753]]}}, "run_times": ["melt and quench on a learned NEP in LAMMPS, and an anneal on PET-MAD-S 1.6, 6 runs (100 atoms): 940 to 1,323 s each on 4 vCPUs (AMD EPYC, Intel Xeon).", "r²SCAN+rVV10 relaxation in VASP, 6 runs (100 atoms): 602 to 1,118 s each on 16 vCPUs (AMD EPYC, Intel Xeon).", "r²SCAN response to a field in VASP, 4 runs (100 atoms): 2,609 to 4,479 s each on 16 vCPUs (AMD EPYC, Intel Xeon).", "r²SCAN+rVV10 force constants in VASP, 4 runs (100 atoms): 552 to 707 s each on 16 vCPUs (AMD EPYC).", "r²SCAN+rVV10 elastic constants in VASP, 6 runs (100 atoms): 608 to 1,210 s each on 16 vCPUs (AMD EPYC, Intel Xeon).", "HSE06 levels in VASP, 4 runs (100 atoms): 145 to 310 s each on 16 vCPUs (AMD EPYC, Intel Xeon).", "r²SCAN optical spectrum in VASP, 4 runs (100 atoms): 415 to 1,868 s each on 16 vCPUs (AMD EPYC)."]}